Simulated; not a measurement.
{"formula": "LaNiRhSnP", "space_group": "P4/nmm", "property": "relaxed structure and formation energy", "method": {"name": "r²SCAN", "program": "dft", "known_error": "On compounds other than oxides and halides in our tests, it missed measured formation enthalpies by 0.06 eV per atom and volumes by 1.6% on average. Its competing phases and elements may have used any of our builds. Put on one zero, their energies agreed within 0.13 meV per atom in nine of ten, but about one magnetic run in fifty ended in another state."}, "notes": ["A learned potential took the relaxation's first steps, and DFT finished it. No distortion of lower symmetry was looked for, except any that an order of spins or orbitals brings, so the crystal may be unstable against one.", "The values with spin–orbit coupling rest on a further run, with no atom moved. All the others leave it out.", "The hull is built from a list of measured and predicted phases of these elements, in the same method. Most of those were relaxed by a learned potential and then loosely by DFT, which in a few left the potential's cell as it was.", "In our tests the cohesive energies of 22 transition metals missed by 0.4 eV per atom on average, and a compound carries its elements' errors in proportion.", "The states at the Fermi level are averaged over about 0.1 eV.", "Our list of phases has no other structure of this formula, so none was compared.", "r²SCAN puts grey tin, the reference for Sn, about 0.1 eV per atom too far below white tin, the metal (against the real difference in Mehl et al., arXiv:2010.07168). So a metal's formation energy can be about 0.1 eV too high for each Sn atom, as our fit to measured intermetallics also finds, with a wide scatter. That changes its energy above the hull only where elemental Sn is a competing phase."], "values": {"formation_energy_eV_per_atom": -0.944, "energy_above_hull_meV_per_atom": 26, "cohesive_energy_eV_per_atom": 5.08, "band_gap_eV": 0.0, "states_at_fermi_level_per_eV_per_atom": 0.58, "unenhanced_sommerfeld_coefficient_mJ_per_K2_per_mol_of_atoms": 1.37, "density_g_per_cm3": 8.29, "volume_Å3_per_atom": 18.04, "magnetic_order": "none", "formation_energy_with_spin_orbit_eV_per_atom": -0.944, "band_gap_with_spin_orbit_eV": 0.0, "states_at_fermi_level_with_spin_orbit_per_eV_per_atom": 0.56, "dimensions_of_bonding": 3, "is_polar": false, "nearest_neighbours_Å": {"Ni–P": 2.21, "Rh–P": 2.49, "Ni–Sn": 2.65, "La–P": 3.13}, "neighbours": {"La": "4 P at 3.13 Å, 4 Ni at 3.15 Å, 4 Rh at 3.21 Å and 4 Sn at 3.47 Å [1 more P at 3.81 Å]", "Ni": "1 P at 2.21 Å, 4 Sn at 2.65 Å and 4 La at 3.15 Å", "Rh": "4 P at 2.49 Å, 4 Rh at 2.94 Å and 4 La at 3.21 Å [RhP₄ tetrahedron]", "Sn": "4 Ni at 2.65 Å, 4 Sn at 2.94 Å and 4 La at 3.47 Å [distorted cuboctahedron]", "P": "1 Ni at 2.21 Å, 4 Rh at 2.49 Å and 4 La at 3.13 Å"}, "lowest_mixture_of_other_formulas": [{"formula": "LaNiP", "space_group": "P6_3/mmc", "share_of_atoms": 0.335, "formation_energy_eV_per_atom": -1.277}, {"formula": "LaRh4Sn6", "space_group": "I-42m", "share_of_atoms": 0.275, "formation_energy_eV_per_atom": -0.633, "structure_is_from": "OQMD"}, {"formula": "LaNi5P3", "space_group": "Cmcm", "share_of_atoms": 0.159, "formation_energy_eV_per_atom": -0.864, "structure_is_from": "the Materials Project"}, {"formula": "LaRh2Sn2", "space_group": "P4/nmm", "share_of_atoms": 0.125, "formation_energy_eV_per_atom": -0.813, "structure_is_from": "OQMD"}, {"formula": "La7Rh17P12", "space_group": "C2/m", "share_of_atoms": 0.106, "formation_energy_eV_per_atom": -1.214, "structure_is_by_analogy": true}], "energy_above_that_mixture_meV_per_atom": 26}, "structure": {"origin_choice": 2, "cell": {"a": 4.158, "c": 10.436}, "sites": [["La", "2c", 0.25, 0.25, 0.2339], ["Ni", "2c", 0.25, 0.25, 0.6574], ["Rh", "2a", 0.75, 0.25, 0], ["Sn", "2b", 0.75, 0.25, 0.5], ["P", "2c", 0.25, 0.25, 0.8692]], "relaxed_in": "r²SCAN", "before_relaxation": {"source": "a calculated one from the Open Quantum Materials Database", "space_group": "P4/nmm", "origin_choice": 2, "cell": {"a": 4.173, "c": 10.507}, "sites": [["La", "2c", 0.25, 0.25, 0.2334], ["Ni", "2c", 0.25, 0.25, 0.6581], ["Rh", "2a", 0.75, 0.25, 0], ["Sn", "2b", 0.75, 0.25, 0.5], ["P", "2c", 0.25, 0.25, 0.8696]]}}, "notes_on_the_results": {"notes": ["Through its 4 P, La shares edges with 4 La and 4 Rh, and corners with 4 La (La–P–La 140°) and 8 Rh. Through its 4 P, Rh shares edges with 4 La and 4 Rh, and corners with 8 La and 4 Rh (Rh–P–Rh 113°). That count leaves out Ni and Sn.", "The formation energy is relative to double hcp La, ferromagnetic fcc Ni, fcc Rh, grey Sn and black P (measured enthalpies usually start from red P or else from white P, which lies higher).", "No lower state came from starting with parallel or opposed spins. The first, coarse run had moments, which died in the relaxation."]}, "run_times": {"relaxation_and_ground_state": ["The learned potential PET-OMat, first guess at the structure, which DFT may not use (10 atoms): 11 s on 4 vCPUs (AMD EPYC).", "r²SCAN single point, 9 runs (10 atoms): from 9 s (196 k-points, light settings) to 23 s (196 k-points, spin-polarised, light settings) on 4 vCPUs (AMD EPYC), summing to 2.5 min.", "r²SCAN single point, 3 runs (20 atoms, spin-polarised, light settings): from 14 s (98 k-points) to 25 s (108 k-points) on 16 vCPUs (AMD EPYC), summing to 55 s.", "r²SCAN relaxation, 3 runs (10 atoms): from 10 s to 18 s (both of those: 200 k-points, spin-polarised, 5 steps) on 16 vCPUs (AMD EPYC), summing to 39 s.", "r²SCAN single point with band energies (10 atoms, 256 k-points, bands at 126 k-points): 11 s on 16 vCPUs (AMD EPYC).", "r²SCAN single point with density of states (10 atoms, 147 k-points, 1,176-point k-mesh for the density of states): 16 s on 4 vCPUs (AMD EPYC).", "r²SCAN+SOC single point with density of states (10 atoms, 147 k-points, 1,176-point k-mesh for the density of states): 32 s on 16 vCPUs (AMD EPYC).", "Together these used 48 vCPU-minutes."]}}